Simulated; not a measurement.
{"formula": "NbRuRhIr", "space_group": "Pmmm", "property": "relaxed structure and formation energy", "method": {"name": "r²SCAN", "program": "dft", "known_error": "On alloys and other crystals with few anions or none in our tests, it missed measured formation enthalpies by 0.05 eV per atom and volumes by 1.5% on average. Its competing phases and elements may have used any of our builds. Put on one zero, their energies agreed within 0.13 meV per atom in nine of ten, but about one magnetic run in fifty ended in another state."}, "notes": ["A learned potential took the relaxation's first steps, and DFT finished it. No distortion of lower symmetry was looked for, except any that an order of spins or orbitals brings, so the crystal may be unstable against one.", "The values with spin–orbit coupling rest on a further run, with no atom moved. All the others leave it out.", "The hull is built from a list of measured and predicted phases of these elements, in the same method. Most of those were relaxed by a learned potential and then loosely by DFT, which in a few left the potential's cell as it was.", "In our tests the cohesive energies of 22 transition metals missed by 0.4 eV per atom on average, and a compound carries its elements' errors in proportion.", "The states at the Fermi level are averaged over about 0.1 eV.", "The formation energy is relative to bcc Nb, hcp Ru, fcc Rh and fcc Ir.", "Our list of phases has no other structure of this formula, so none was compared."], "values": {"formation_energy_eV_per_atom": -0.497, "energy_above_hull_meV_per_atom": 3, "cohesive_energy_eV_per_atom": 6.82, "band_gap_eV": 0.0, "states_at_fermi_level_per_eV_per_atom": 0.69, "unenhanced_sommerfeld_coefficient_mJ_per_K2_per_mol_of_atoms": 1.62, "density_g_per_cm3": 13.93, "volume_Å3_per_atom": 14.58, "magnetic_order": "none", "formation_energy_with_spin_orbit_eV_per_atom": -0.497, "band_gap_with_spin_orbit_eV": 0.0, "states_at_fermi_level_with_spin_orbit_per_eV_per_atom": 0.69, "dimensions_of_bonding": 3, "is_polar": false, "nearest_neighbours_Å": {"Nb–Ru": 2.73, "Rh–Ir": 2.73}, "neighbours": {"Nb": "4 Ru at 2.73 Å, 4 Rh at 2.74 Å and 4 Ir at 2.75 Å [cuboctahedron]", "Ru": "4 Nb at 2.73 Å, 4 Ir at 2.74 Å and 4 Rh at 2.75 Å [cuboctahedron]", "Rh": "4 Ir at 2.73 Å, 4 Nb at 2.74 Å and 4 Ru at 2.75 Å [cuboctahedron]", "Ir": "4 Rh at 2.73 Å, 4 Ru at 2.74 Å and 4 Nb at 2.75 Å [cuboctahedron]"}, "shortest_distances_of_other_pairs_Å": {"Nb–Nb": 3.86, "Ru–Ru": 3.86, "Rh–Rh": 3.86, "Ir–Ir": 3.86}, "lowest_mixture_of_other_formulas": [{"formula": "NbRuIr2", "space_group": "P4/mmm", "share_of_atoms": 0.5, "formation_energy_eV_per_atom": -0.547, "structure_is_from": "OQMD"}, {"formula": "NbRh3", "space_group": "P6_3/mmc", "share_of_atoms": 0.333, "formation_energy_eV_per_atom": -0.582, "structure_is_from": "the Materials Project"}, {"formula": "Nb3Ru5", "space_group": "Pbam", "share_of_atoms": 0.111, "formation_energy_eV_per_atom": -0.292, "structure_is_from": "our own calculations"}, {"formula": "Ru", "share_of_atoms": 0.056}], "energy_above_that_mixture_meV_per_atom": 3}, "structure": {"cell": {"a": 3.871, "b": 3.864, "c": 3.898}, "sites": [["Nb", "1a", 0, 0, 0], ["Ru", "1f", 0.5, 0.5, 0], ["Rh", "1g", 0, 0.5, 0.5], ["Ir", "1d", 0.5, 0, 0.5]], "relaxed_in": "r²SCAN", "before_relaxation": {"source": "a calculated one from the Alexandria database", "space_group": "Pmmm", "cell": {"a": 3.9, "b": 3.902, "c": 3.934}, "sites": [["Nb", "1a", 0, 0, 0], ["Ru", "1f", 0.5, 0.5, 0], ["Rh", "1g", 0, 0.5, 0.5], ["Ir", "1d", 0.5, 0, 0.5]]}}, "notes_on_the_results": {"notes": ["No lower state came from starting with parallel or opposed spins."]}, "run_times": {"relaxation_and_ground_state": ["The learned potential PET-MAD, first guess at the structure, which DFT may not use (4 atoms): 13 s on 4 vCPUs (AMD EPYC).", "r²SCAN single point, 13 runs: from 6 s (4 atoms, 588 k-points, light settings) to 23 s (8 atoms, 320 k-points, spin-polarised, light settings) on 4 vCPUs (AMD EPYC), summing to 2.8 min.", "r²SCAN relaxation (4 atoms, 640 k-points, 5 steps): 14 s on 4 vCPUs (AMD EPYC).", "r²SCAN relaxation (4 atoms, 3,456 k-points, 4 steps): 18 s on 16 vCPUs (AMD EPYC).", "r²SCAN single point with band energies (4 atoms, 686 k-points, bands at 559 k-points): 14 s on 4 vCPUs (AMD EPYC).", "r²SCAN single point with density of states (4 atoms, 2,662 k-points): 26 s on 4 vCPUs (AMD EPYC).", "r²SCAN+SOC single point with density of states (4 atoms, 2,662 k-points): 25 s on 16 vCPUs (AMD EPYC).", "Together these used 27 vCPU-minutes."]}}